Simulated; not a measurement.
{"formula": "Cs4PbBr6", "space_group": "R-3c", "property": "relaxed structure and formation energy", "method": {"name": "r²SCAN+rVV10", "program": "dft", "known_error": "On compounds with a large volume per atom in our tests, it missed measured formation enthalpies by 0.06 eV per atom and volumes by 1.7% on average."}, "notes": ["A learned potential took the relaxation's first steps, and DFT finished it. No distortion of lower symmetry was looked for, except any that an order of spins or orbitals brings, so the crystal may be unstable against one.", "The values with spin–orbit coupling rest on a further run, with no atom moved. All the others leave it out. In our tests on four compounds of Pb, formation energies lay 0.12 eV per atom below measured enthalpies on average without the coupling, and 0.03 below with it.", "The hull is built from a list of measured and predicted phases of these elements, in the same method. Most of those were relaxed by a learned potential and then loosely by DFT, which in a few left the potential's cell as it was.", "Without spin–orbit coupling, which lowers free atoms of Tl, Pb, Bi and Po, the cohesive energy is too high.", "A label such as Cs1 counts that element's sites, in the structure's order.", "The formation energy is relative to bcc Cs, fcc Pb and solid Br₂.", "Our list of phases has no other structure of this formula, so none was compared.", "Without spin–orbit coupling, the gap in r²SCAN+rVV10 of a halide of Tl or Pb is typically about 10% too narrow.", "With spin–orbit coupling a gap in r²SCAN+rVV10 is usually too narrow, so it needn't be nearer the real one than the gap without."], "structure": {"cell": {"a": 13.6, "c": 17.239}, "sites": [["Cs", "6a", 0, 0, 0.25], ["Cs", "18e", 0.377, 0, 0.25], ["Pb", "6b", 0, 0, 0], ["Br", "36f", 0.0297, 0.1948, 0.3979]], "relaxed_in": "r²SCAN+rVV10", "before_relaxation": {"source": "a measured one from the Crystallography Open Database", "space_group": "R-3c", "cell": {"a": 13.722, "c": 17.299}, "sites": [["Cs", "6a", 0, 0, 0.25], ["Cs", "18e", 0.3751, 0, 0.25], ["Pb", "6b", 0, 0, 0], ["Br", "36f", 0.029, 0.1926, 0.3985]]}}, "values": {"formation_energy_eV_per_atom": -1.803, "energy_above_hull_meV_per_atom": 0, "cohesive_energy_eV_per_atom": 3.18, "band_gap_eV": 4.2, "gap_is_direct": true, "least_direct_gap_eV": 4.2, "density_g_per_cm3": 4.4, "volume_Å3_per_atom": 41.84, "magnetic_order": "none", "formation_energy_with_spin_orbit_eV_per_atom": -1.777, "band_gap_with_spin_orbit_eV": 3.46, "least_direct_gap_with_spin_orbit_eV": 3.46, "dimensions_of_bonding": 3, "is_polar": false, "nearest_neighbours_Å": {"Pb–Br": 3.03, "Cs–Br": 3.55}, "neighbours": {"Cs1": "6 Br at 3.55 Å [distorted CsBr₆ trigonal prism]", "Cs2": "8 Br (4 at 3.67, 2 at 3.72 and 2 at 3.78 Å)", "Pb": "6 Br at 3.03 Å [PbBr₆ octahedron]", "Br": "1 Pb at 3.03 Å and 5 Cs at 3.55 to 3.78 Å"}, "lowest_mixture_of_other_formulas": [{"formula": "CsBr", "space_group": "Pm-3m", "share_of_atoms": 0.545, "formation_energy_eV_per_atom": -2.06, "structure_is_from": "the Materials Project"}, {"formula": "CsPbBr3", "space_group": "Pnma", "share_of_atoms": 0.455, "formation_energy_eV_per_atom": -1.491, "structure_is_from": "the Materials Project"}], "energy_above_that_mixture_meV_per_atom": -2}, "measured": ["Measured at an unlisted temperature: a = 13.722 Å and c = 17.299 Å (Chemistry of Materials, 2017; COD 4002857). The relaxed volume is 2.1% smaller. In the measured cell, the relaxed fractional coordinates put every atom within 0.03 Å of its measured place.", "The measured optical gap is 3.94 eV, the peak of the lowest exciton, at room temperature, by optical absorption, on a single crystal, taken here to be of the form with space group R-3c (Drushliak, thesis, 2025).", "The measured bulk modulus is 10.5 ± 0.7 GPa, by x-ray diffraction under pressure, on a single crystal (Drushliak, thesis, 2025).", "The measured pressure of the first change of structure is about 3 GPa, at room temperature, by Raman spectroscopy, on crystals with CsPbBr₃ inclusions (Qin et al., arXiv:1904.04746, 2019).", "Measured: optical gap 3.9 eV (Pb2+ A-band transition energy).", "Measured: optical gap 3.6 eV (powder, 295 K, diffuse reflectance).", "Measured: volume 42.84 Å³/atom (diffraction)."], "notes_on_the_results": {"notes": ["The relaxed crystal is itself among the listed phases, one from the Materials Project, and the Materials Project or the COD lists a sample in its space group.", "No moments survive from a start with parallel spins.", "The band gap is direct, at Γ. The valence bands are as high at the zone-boundary point k = (0, 0, 1.5), to within 0.01 eV. Here k is in the reciprocal axes of the conventional cell."]}, "run_times": {"relaxation_and_ground_state": ["The learned potential PET-MAD, first guess at the structure, which DFT may not use (22 atoms): 13 s on 4 vCPUs (AMD EPYC).", "r²SCAN+rVV10 single point (22 atoms, 3×3×3 k-mesh, spin-polarised): 5 s on one H100 GPU.", "r²SCAN+rVV10 single point (22 atoms, 2×2×2 k-mesh): 22 s on 4 vCPUs (AMD EPYC).", "r²SCAN+rVV10 relaxation, 2 runs (22 atoms): 39 s (54 k-points, 2 steps) and 74 s (3×3×3 k-mesh, 6 steps) on 16 vCPUs (Intel Xeon).", "r²SCAN+rVV10 single point with band energies (22 atoms, 3×3×3 k-mesh, bands at 24 k-points): 4 s on one H100 GPU.", "r²SCAN+rVV10 single point with band energies (22 atoms, 3×3×3 k-mesh, bands at 6 k-points): 46 s on 4 vCPUs (Intel Xeon Platinum 8488C).", "r²SCAN+rVV10+SOC single point with band energies, 2 runs (22 atoms, 2×2×2 k-mesh): 1.7 min (bands at 9 k-points) and 21 min (with a search for the band edges) on 16 vCPUs.", "Together these used 6.7 vCPU-hours and 9 s of an H100."]}}